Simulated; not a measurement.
{"formula": "Sc6HfZr5", "space_group": "C2/m", "property": "plasma frequency and Fermi velocity", "method": {"name": "r²SCAN", "program": "The DFT code and BoltzTraP2 26.3.1", "known_error": "In our tests on 28 metals, its plasma frequencies missed the measured ones by 13% in the median and were mostly too high, most of all in the magnets Fe and FeSn, at 1.7 and 2.6 times the measured."}, "notes": ["BoltzTraP2 interpolated the bands from 4505 irreducible k-points. The sums over the Fermi surface are at 300 K, without spin–orbit coupling. The plasma frequency is Drude's, unscreened. All electrons are taken to have one mean free path λ, which isn't calculated. Correlations that make electrons heavier are left out."], "structure": {"cell": {"a": 5.531, "b": 9.591, "c": 10.866, "beta": 99.87}, "sites": [["Sc", "4i", 0.2494, 0, 0.7514], ["Sc", "8j", 0.2491, 0.1661, 0.2487], ["Hf", "2a", 0, 0, 0], ["Zr", "2d", 0, 0.5, 0.5], ["Zr", "4g", 0, 0.3334, 0], ["Zr", "4h", 0, 0.1668, 0.5]], "relaxed_in": "r²SCAN", "starting_structure": "a calculated one from the Alexandria database"}, "values": {"plasma_frequency_eV": 3.56, "rms_fermi_velocity_1e5_m_per_s": 2.72, "resistivity_times_mean_free_path_1e-16_ohm_m2": 11.4, "lowest_plasma_frequency_eV": 2.88, "highest_plasma_frequency_eV": 3.88, "resistivity_times_mean_free_path_along_best_axis_1e-16_ohm_m2": 9.83, "resistivity_times_mean_free_path_along_worst_axis_1e-16_ohm_m2": 16.2}, "ground_state": {"method": "r²SCAN", "program": "dft", "energy_above_hull_meV_per_atom": 99, "magnetic_order": "none"}, "notes_on_the_results": {"notes": ["The plasma frequency is 3.88 eV along a, 3.82 along b and 2.88 normal to the ab plane, with a root mean square of 3.56. On their own k-mesh, these sums have 1.55 states per eV and atom at the Fermi level.", "The resistivity times λ is 9.83 × 10⁻¹⁶ Ω m² along a, 9.92 along b and 16.2 normal to the ab plane, with a harmonic mean of 11.4."]}, "run_times": {"this_property": ["r²SCAN single point with band energies, 13 runs (12 atoms, 144 k-points): from 18 s (bands at 212 k-points) to 61 s (bands at 1,127 k-points) on 16 vCPUs, summing to 8.6 min.", "BoltzTraP2, band interpolation and Boltzmann transport, 4 runs (12 atoms, 13 bands): from 4 s (93 irreducible k-points) to 17 s (1,657 irreducible k-points) on 4 vCPUs (AMD EPYC), summing to 32 s.", "BoltzTraP2, band interpolation and Boltzmann transport (12 atoms, 13 bands, 4,505 irreducible k-points): 47 s on 32 vCPUs (AMD EPYC).", "Together these used 2.8 vCPU-hours."]}}